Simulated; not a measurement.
{"formula": "AuHfN", "space_group": "R-3m", "property": "band gap", "method": {"name": "HSE06, without phonons or spin–orbit coupling, but for the values that name the coupling", "program": "dft", "known_error": "In our tests on 27 semiconductors to which it gave under 1 eV, HSE06 missed the measured gap by 0.2 eV on average."}, "notes": ["HSE06's band edges were sought on its k-mesh, at points where the ground state's bands lie at or near their edges, and where its own levels pointed to a narrower gap. So a place that symmetry doesn't fix is usually taken from those bands, and is only rough.", "The change that spin–orbit coupling makes to the gap is from HSE06 made self-consistent with it.", "In our tests on 16 gaps under 4 eV, HSE06 with the coupling was 0.2 eV narrower than measured on average, and it can be 1 eV narrower in an ionic crystal.", "Coordinates of k are in the reciprocal axes of the conventional cell."], "caution": "Some of these results are doubtful; see the notes after them.", "values": {"band_gap_eV": 0.1, "gap_type": "indirect", "valence_top_at": "Γ", "conduction_bottom_at": "near k = (0, 0.5, 0.45)", "least_direct_gap_eV": 0.73, "least_direct_gap_at": "near k = (0, 0.47, 0.35)", "band_gap_with_spin_orbit_eV": 0.0}, "structure": {"cell": {"a": 3.543, "c": 27.036}, "sites": [["Au", "6c", 0, 0, 0.129], ["Hf", "6c", 0, 0, 0.2846], ["N", "6c", 0, 0, 0.366]], "relaxed_in": "r²SCAN", "starting_structure": "a calculated one from the Alexandria database"}, "ground_state": {"method": "r²SCAN", "program": "dft", "energy_above_hull_meV_per_atom": 57, "band_gap_eV": 0.0, "band_gap_with_spin_orbit_eV": 0.0, "magnetic_order": "none"}, "notes_on_the_results": {"notes": ["With the coupling, any gap is under 0.05 eV.", "The remaining notes are on the crystal's structure and ground state.", "The ground state's bands, in r²SCAN, touch or overlap only slightly, and that functional can close a real gap."]}, "run_times": {"this_property": ["HSE06 single point with band energies, 4 runs (6 atoms, 169 k-points): from 14 s (bands at 19 k-points) to 50 s (bands at 18 k-points) on 16 vCPUs, summing to 2.2 min.", "HSE06+SOC single point with band energies (6 atoms, 169 k-points, bands at 3 k-points): 5.0 min on 16 vCPUs (Intel Xeon).", "Together these used 1.9 vCPU-hours."]}}